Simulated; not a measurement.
{"formula": "HfNbAl", "space_group": "Imma", "property": "plasma frequency and Fermi velocity", "method": {"name": "r²SCAN", "program": "The DFT code and BoltzTraP2 26.3.1", "known_error": "In our tests on 28 metals, its plasma frequencies missed the measured ones by 13% in the median and were mostly too high, most of all in the magnets Fe and FeSn, at 1.7 and 2.6 times the measured."}, "notes": ["BoltzTraP2 interpolated the bands from 2197 irreducible k-points. The sums over the Fermi surface are at 300 K, without spin–orbit coupling. The plasma frequency is Drude's, unscreened. All electrons are taken to have one mean free path λ, which isn't calculated. Correlations that make electrons heavier are left out."], "values": {"plasma_frequency_eV": 3.81, "rms_fermi_velocity_1e5_m_per_s": 3.35, "resistivity_times_mean_free_path_1e-16_ohm_m2": 12.4, "lowest_plasma_frequency_eV": 3.65, "highest_plasma_frequency_eV": 4.1, "resistivity_times_mean_free_path_along_best_axis_1e-16_ohm_m2": 11.4, "resistivity_times_mean_free_path_along_worst_axis_1e-16_ohm_m2": 14.2}, "structure": {"cell": {"a": 5.291, "b": 5.389, "c": 7.922}, "sites": [["Hf", "4e", 0, 0.25, 0.6213], ["Nb", "4c", 0.25, 0.25, 0.25], ["Al", "4a", 0, 0, 0]], "relaxed_in": "r²SCAN", "starting_structure": "a calculated one from the Alexandria database"}, "ground_state": {"method": "r²SCAN", "program": "dft", "energy_above_hull_meV_per_atom": 59, "magnetic_order": "none"}, "notes_on_the_results": {"notes": ["The plasma frequency is 4.10 eV along a, 3.67 along b and 3.65 along c, with a root mean square of 3.81. On their own k-mesh, these sums have 0.93 states per eV and atom at the Fermi level.", "The resistivity times λ is 11.4 × 10⁻¹⁶ Ω m² along a, 12.0 along b and 14.2 along c, with a harmonic mean of 12.4."]}, "run_times": {"this_property": ["r²SCAN single point with band energies (6 atoms, 384 k-points, bands at 125 k-points): 17 s on 4 vCPUs (AMD EPYC).", "r²SCAN single point with band energies, 6 runs (6 atoms, 384 k-points): from 9 s (bands at 298 k-points) to 23 s (bands at 2,197 k-points) on 16 vCPUs (AMD EPYC), summing to 73 s.", "BoltzTraP2, band interpolation and Boltzmann transport, 4 runs (6 atoms, 4 bands): from 5 s (125 irreducible k-points) to 24 s (2,197 irreducible k-points) on 4 vCPUs (Intel Xeon), summing to 41 s.", "Together these used 23 vCPU-minutes."]}}